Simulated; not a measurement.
{"formula": "TbCrO3", "space_group": "Pnma", "property": "lattice thermal conductivity", "of": {"temperature_K": 600}, "method": {"name": "the phonons' Boltzmann equation with three-phonon, four-phonon and isotope scattering but none by spins, and wave-like tunnelling between branches, on forces from r²SCAN+U", "program": "Our DFT code, phono3py 4.13 and FourPhonon 1.3, with our own scripts for the force constants", "known_error": "In our test of r²SCAN near 300 K on 44 crystals that are bonded in three dimensions, it lay typically 13% above single crystals' measured values and 50% above polycrystals', and one in ten was off by a factor of 2. None of those was a metal or a magnet, or held hydrogen."}, "notes": ["The crystal is taken as perfectly ordered, and any mixing of its elements on one kind of site, as in a solid solution, would usually lower the conductivity, and greatly if their masses differ widely.", "The conductivity is a mean over directions, for the perfect lattice as it is at 0 K, whether or not that survives to this temperature.", "The force constants were fitted to the forces in 70 randomly displaced supercells, with Born charges found by perturbation theory in our DFT code with PBEsol+U, on the crystal as relaxed in that, with a U of 2.8 eV on Cr.", "The forces are those of the antiferromagnetic state that was calculated, at 0 K. Heat that the spins carry is left out, and so is their scattering of phonons. That scattering would lower the lattice's part, above all where the spins are disordered. In our test at 300 K, MnF₂, MnO and MnTe, and NiO and Fe₂O₃ with a U, came out at 0.7 to 1.4 times their measured conductivities, but Cr₂O₃ at 3.4 times.", "The strongest bonds set the cubic forces' share, which says little of a loosely held atom.", "The carriers' medians are weighted by the heat that each mode carries, and that of the free path needn't be the product of the other two. These medians follow whichever modes still carry the heat, so more scattering can raise them.", "Branches are counted from the lowest at each wavevector.", "The phonons' mesh has 315 wavevectors, and a listed mode's share of the heat is that of all its equivalent wavevectors together. The modes nearest Γ also stand for the longer waves that the mesh misses, so their shares, and those of the lowest frequencies, depend on the mesh.", "Tunnelling between branches is in the conductivity, and is left out of the shares of the heat and of the medians.", "The 4f levels of Tb, which scatter phonons and hold heat in a real crystal, are left out.", "The heat capacity and the diffusivity too are the vibrations' alone.", "Wavevectors q are in the reciprocal axes of the conventional cell.", "Our tests of these vibrations against measurement had no crystal with a partly filled 4f shell in the core.", "The remaining notes are on the crystal's structure and ground state.", "Tb is calculated as trivalent, with its 4f electrons held in the core, so their moment and levels are left out. Its PAW file is pslibrary's, regenerated with an added f projector that was set by agreement with VASP.", "Tb's filled 4f level can really lie above the anions' bands, and narrow the gap greatly.", "In our tests on oxides, the gap in r²SCAN with a U missed measured ones by 0.5 eV on average, and was about as often too wide as too narrow.", "r²SCAN+U can choose the wrong magnetic order, or give one to a crystal that really has none."], "structure": {"cell": {"a": 5.535, "b": 7.563, "c": 5.259}, "sites": [["Tb", "4c", 0.0659, 0.25, 0.4825], ["Cr", "4a", 0, 0, 0], ["O", "4c", 0.4669, 0.25, 0.6031], ["O", "8d", 0.1996, 0.553, 0.6953]], "relaxed_in": "r²SCAN+U (U = 1 eV on Cr)", "starting_structure": "a calculated one from the Materials Project"}, "values": {"conductivity_W_per_m_K": 4.6, "conductivity_by_axis_W_per_m_K": {"a": 4.7, "b": 4.6, "c": 4.5}, "isotopically_pure_conductivity_W_per_m_K": 4.6, "conductivity_in_100_nm_grains_W_per_m_K": 3.2, "conductivity_by_axis_within_one_100_nm_grain_W_per_m_K": {"a": 3.3, "b": 3.3, "c": 3.1}, "frequency_below_which_heat_is_carried_in_100_nm_grains_cm-1": {"50%": 74, "90%": 297}, "percent_of_heat_by_the_lowest_three_branches_in_100_nm_grains": 68, "lattice_thermal_diffusivity_mm2_per_s": 1.3, "isochoric_heat_capacity_MJ_per_m3_K": 3.49, "heat_carriers": {"median_free_path_nm": 40, "median_speed_km_per_s": 3.1, "median_lifetime_ps": 11, "percent_of_heat_capacity_that_carries_half_the_heat": 0.4}, "frequency_below_which_heat_is_carried_cm-1": {"50%": 66, "90%": 258}, "percent_of_heat_by_frequency_cm-1": {"0 to 50": 31, "50 to 100": 50, "100 to 150": 5, "150 to 200": 1, "200 to 250": 4, "250 to 300": 4, "300 to 350": 2, "over 350": 4}, "percent_of_heat_by_branch": {"1": 25, "2": 23, "3": 31, "4": 2, "5": 1, "6": 1, "7 to 60": 18}, "modes_that_carry_the_most_heat": [{"branch": 3, "at": "q = (0, 0, 1/9)", "equivalent_wavevectors": 2, "frequency_cm-1": 45, "speed_km_per_s": 6.1, "lifetime_ps": 41, "percent_of_heat": 6.6}, {"branch": 3, "at": "q = (1/7, 0, 0)", "equivalent_wavevectors": 2, "frequency_cm-1": 54, "speed_km_per_s": 5.8, "lifetime_ps": 26, "percent_of_heat": 4.9}, {"branch": 3, "at": "q = (1/7, 1/5, 0)", "equivalent_wavevectors": 4, "frequency_cm-1": 79, "speed_km_per_s": 5.4, "lifetime_ps": 14, "percent_of_heat": 3.9}, {"branch": 3, "at": "q = (0, 1/5, 1/9)", "equivalent_wavevectors": 4, "frequency_cm-1": 70, "speed_km_per_s": 5.5, "lifetime_ps": 13, "percent_of_heat": 3.8}, {"branch": 3, "at": "q = (0, 1/5, 0)", "equivalent_wavevectors": 2, "frequency_cm-1": 57, "speed_km_per_s": 5.9, "lifetime_ps": 17, "percent_of_heat": 3.6}, {"branch": 3, "at": "q = (1/7, 0, 1/9)", "equivalent_wavevectors": 4, "frequency_cm-1": 73, "speed_km_per_s": 5.8, "lifetime_ps": 9.8, "percent_of_heat": 3.0}, {"branch": 3, "at": "q = (1/7, 1/5, 1/9)", "equivalent_wavevectors": 8, "frequency_cm-1": 89, "speed_km_per_s": 4.9, "lifetime_ps": 6.6, "percent_of_heat": 2.7}, {"branch": 1, "at": "q = (1/7, 0, 1/9)", "equivalent_wavevectors": 4, "frequency_cm-1": 35, "speed_km_per_s": 3.0, "lifetime_ps": 31, "percent_of_heat": 2.5}], "heat_capacity_weighted_anharmonic_linewidth_percent_of_frequency": 3.1, "cubic_forces_at_classical_thermal_displacements_percent_of_harmonic": 19, "four_phonon_percent_of_heat_carrying_phonons_scattering": 12, "tunnelling_percent_of_conductivity": 11}, "ground_state": {"method": "r²SCAN+U", "program": "our DFT code", "energy_above_hull_meV_per_atom": 0, "magnetic_order_without_4f_moments": "antiferromagnetic"}, "notes_on_the_results": {"notes": ["The conductivity would be 12% higher without four-phonon scattering, and unchanged in the relaxation-time approximation.", "Our own correction for the longest sound waves, which phono3py's mesh samples poorly, gives 17% of the conductivity.", "The grains' walls are taken to scatter every phonon. The conductivity in grains includes 0.50 W/(m K) of tunnelling, which was calculated again with the walls' scattering added to the modes' widths. The values by axis within one grain include tunnelling.", "Tunnelling isn't calculated again for the mean values without four-phonon scattering and with one isotope of each element, but is held at 0.50 W/(m K).", "By the fitted force constants, the lowest optical mode at Γ is 92 cm⁻¹, moving the atoms mostly along b, with 88% of its kinetic energy on Tb; and the lowest mode of the waves that double the cell, at q = (0, 1/2, 0), is 73 cm⁻¹, moving the atoms mostly along c, with 73% of its kinetic energy on Tb, 14% on O and 13% on Cr. A mode can be low because its atoms are heavy, so these shares needn't show which atom is held most loosely.", "A separate calculation of its harmonic spectrum, by frozen waves, found no imaginary mode at its own wavevectors."]}, "run_times": {"this_property": ["Drawing of randomly displaced supercells: 2 s on 4 vCPUs (AMD EPYC).", "Our DFT code, r²SCAN+U single point, 74 runs (spin-polarised): from 14 s (60 atoms, 6 k-points) to 63 s (100 atoms, 2×2×2 k-mesh) on 16 vCPUs (AMD EPYC), summing to 34 min.", "Our DFT code, PBEsol+U single point (20 atoms, 54 k-points, spin-polarised): 34 s on 4 vCPUs (AMD EPYC).", "Our DFT code, PBEsol+U single point (20 atoms, 200 k-points, spin-polarised): 18 s on 16 vCPUs (AMD EPYC).", "Our DFT code, PBEsol+U relaxation (20 atoms, 54 k-points, spin-polarised, 6 steps): 45 s on 16 vCPUs (AMD EPYC).", "Our DFT code, PBEsol+U single point with band energies, 2 runs (20 atoms, 200 k-points, spin-polarised): 24 s (bands at 51 k-points) and 35 s (bands at 101 k-points) on 16 vCPUs (AMD EPYC).", "Our DFT code, PBEsol+U DFPT permittivity and Born charges with their ground state (20 atoms, 72 k-points, 288-point k-mesh for the field's response in a reduced basis, spin-polarised): 4.3 min on 16 vCPUs (AMD EPYC).", "phono3py and FourPhonon, phonon Boltzmann transport with three-phonon scattering and randomly sampled four-phonon processes, after a fit of force constants to given forces (20 atoms, 315 three-phonon q-points): 6.0 min on 16 vCPUs (Intel Xeon).", "Together these used 12 vCPU-hours."]}}